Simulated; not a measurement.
{"material": "amorphous SiO₂/largely crystalline HfO₂ with an oxide layer of 75% Ga and 25% Mo", "family": "dipole layers between amorphous silica and largely crystalline hafnia", "design": {"dopant": "Mo", "codopant": "Ga", "share": 75}, "added_cations_1e14_per_cm2": {"Ga": 5.44, "Mo": 1.81}, "method": "Learned potentials made this structure. NEP89 quenched the two films, and PET-MAD relaxed them, and then, with every mass set to 25 u, melted the middle of the stack at 5000 K, held it at 3200 K for 4.5 ps, cooled it to 1400 K in 9 ps and then to 100 K, and relaxed it. r²SCAN at 500 eV (PAW, Γ point, dipole correction) then relaxed it for up to 12 steps, towards 0.12 eV/Å. Atoms tagged 0 stayed where the potentials put them, and those tagged 2 moved as one body. The undoped stacks' and crystalline oxides' values were calculated beforehand in the DFT code, with the same PAW files. A threshold shift is the vacuum step of a blank, which is the same stack with a layer of HfO₂, less this stack's.", "check_against_measurements": "This method missed its check: for six elements, differences between mean shifts were 0.32 V off, where 0.25 was allowed and predicting no change gives 0.44. That supports a large change's direction, and not its size. The other quantities are unchecked. No measured shift was compared for Ga. No measured shift was compared for Mo.", "limits": "There is no silicon channel, gate metal or fixed charge, and the layer was put at the interface by hand. The potentials have no explicit long-range electrostatics. PET-MAD's energies favour large dipoles more than r²SCAN's do, so it probably exaggerates differences between layers. The slab's free faces can set its gap. The melt's height is fixed by an assumed volume for each oxide, which the added thickness mostly repeats.", "note": "This is one small glass. Its step scatters from glass to glass by 0.6 to 1.2 V, depending on the layer, so only the mean of many is a prediction. A state's shares are as the DFT code divides it among the atoms, and another division would give other shares.", "zero_of_the_shifts": "The blank only adds HfO₂ to HfO₂, which should shift nothing, yet its vacuum step lies 0.26 ± 0.05 V from that of the stack with no layer, for an unknown cause. So the zero of these shifts is unsure by about that much, and those from the blank were mostly more negative than the measured ones.", "threshold_shift_of_all_cells_V": {"mean": 0.204, "standard_error": 0.068, "cells": 126, "mean_from_the_stack_with_no_layer": 0.467}, "r2SCAN": {"vacuum_step_hafnia_less_silica_eV": -1.417, "slab_gap_eV": 2.389, "highest_filled_state_shares": {"O": 0.94, "Si": 0.0, "Hf": 0.04, "Ga": 0.02, "Mo": 0.0}, "lowest_empty_state_shares": {"O": 0.39, "Si": 0.01, "Hf": 0.01, "Ga": 0.02, "Mo": 0.57}, "threshold_shift_V": -0.278, "largest_force_left_eV_per_angstrom": 0.12, "dopants": {"Ga": {"effective_coordination_number": 3.94, "oxygen_bond_angstrom": 1.863, "share_of_its_oxygens_on_Si": 0.32, "share_of_its_oxygens_on_Hf": 0.37}, "Mo": {"effective_coordination_number": 3.6, "oxygen_bond_angstrom": 1.764, "share_of_its_oxygens_on_Si": 0.12, "share_of_its_oxygens_on_Hf": 0.25}}, "Si_O_Si_bridges": 45, "oxygens_on_one_Si": 6, "O_O_bonds": 0}, "structure_from_the_learned_potentials": {"cell_angstrom": [10.5, 10.5, 29.0], "elements": "O O O O O Si Si O O O O O O O Si O O Si O O O Si Si Si Si O O Si O O O Si O Si O O O O O O O Si O O O Si O Si O O Si Si O O Si O Si O O Si Si O O O Si O Si O O Si O Si O O O O Hf Hf O Hf Hf O O O O O O O O Hf O O Hf Hf O Hf O Hf Hf O O O Hf O Hf Hf O Hf O Hf O O O O Hf O Hf Hf O Hf O Hf O Hf O O O O O O O O O O O O O O O Hf Hf Hf O O O O O Ga Ga O Mo Ga O O Ga O Mo O O O O O O O O Ga Ga", "tags": "00010000110000011110000101110100111110010010011010111110110100111001111021121221221111122221212221111121122211212212122211121112221211222121211211111111111111111111111", "positions_angstrom": [[8.595, 2.858, 5.131], [7.49, 2.323, 7.442], [4.572, 2.184, 7.726], [4.794, 6.347, 11.965], [8.938, 7.068, 8.383], [7.246, 3.088, 6.032], [4.482, 1.883, 6.137], [7.182, 4.684, 6.315], [7.935, 3.035, 11.462], [4.461, 10.475, 9.579], [0.291, 10.341, 7.796], [3.583, 8.041, 5.679], [9.866, 8.601, 6.09], [5.073, 6.066, 6.244], [10.054, 2.414, 5.734], [10.136, 4.834, 11.366], [2.179, 6.209, 11.575], [4.503, 1.615, 9.339], [3.115, 2.112, 10.113], [5.875, 2.416, 5.453], [7.478, 7.368, 6.281], [3.532, 6.531, 6.284], [8.811, 2.454, 8.364], [4.941, 7.652, 12.964], [6.568, 6.095, 6.818], [8.918, 3.791, 9.232], [2.009, 9.311, 10.184], [2.733, 1.982, 11.706], [2.935, 6.519, 7.804], [3.544, 5.121, 9.797], [10.207, 0.818, 5.396], [3.209, 9.513, 6.267], [3.471, 3.153, 12.504], [0.674, 8.947, 10.981], [1.046, 9.554, 12.509], [1.15, 2.05, 12.234], [8.954, 1.145, 9.255], [2.65, 5.409, 5.47], [6.499, 6.269, 8.439], [5.783, 2.108, 10.239], [4.184, 0.282, 5.892], [2.167, 3.931, 6.011], [0.941, 5.724, 9.359], [8.343, 9.506, 7.908], [10.048, 2.59, 7.344], [7.676, 6.834, 9.473], [3.238, 0.494, 12.168], [9.527, 10.202, 8.806], [7.854, 5.672, 10.593], [0.786, 3.398, 5.307], [3.647, 6.377, 10.835], [2.687, 9.787, 13.072], [9.954, 9.651, 10.242], [3.965, 7.776, 10.011], [0.69, 5.987, 10.931], [2.064, 4.099, 7.645], [3.45, 9.205, 9.428], [3.495, 8.422, 12.833], [1.741, 9.798, 5.672], [8.69, 4.291, 10.741], [8.673, 8.107, 7.114], [3.147, 9.31, 7.869], [0.084, 7.461, 11.164], [6.052, 8.701, 12.482], [7.411, 9.154, 11.711], [3.262, 2.797, 5.606], [2.335, 5.307, 8.716], [7.44, 8.204, 10.341], [7.294, 0.245, 11.337], [6.804, 1.803, 11.513], [8.644, 8.86, 12.728], [0.245, 10.005, 6.206], [3.942, 2.727, 23.802], [5.166, 2.678, 20.178], [10.04, 4.955, 17.883], [1.5, 2.727, 23.863], [9.062, 0.896, 19.77], [2.65, 4.476, 23.437], [9.15, 7.976, 21.848], [1.086, 9.685, 18.558], [0.061, 6.225, 22.338], [9.191, 9.731, 23.798], [5.004, 6.321, 20.179], [2.267, 8.047, 18.293], [7.35, 1.348, 18.925], [5.068, 9.732, 20.153], [9.373, 0.944, 13.243], [9.19, 2.73, 23.801], [6.749, 2.728, 23.855], [2.649, 0.976, 23.436], [6.43, 0.978, 22.037], [6.846, 5.706, 16.611], [7.896, 4.478, 23.429], [3.75, 4.356, 19.774], [1.5, 9.724, 23.861], [0.063, 2.728, 22.332], [9.152, 0.984, 21.845], [8.34, 4.161, 16.324], [3.708, 1.031, 19.666], [7.836, 9.68, 19.938], [1.781, 5.077, 13.995], [2.498, 5.879, 19.539], [2.649, 7.975, 23.438], [5.036, 4.498, 18.228], [0.963, 6.408, 18.405], [5.311, 6.228, 22.328], [6.425, 4.478, 22.038], [7.896, 7.977, 23.43], [0.345, 7.79, 14.296], [6.052, 2.659, 18.153], [3.902, 0.978, 21.85], [7.775, 3.848, 18.31], [6.749, 6.229, 23.854], [3.942, 9.73, 23.808], [8.861, 7.949, 19.697], [3.901, 7.982, 21.851], [3.764, 8.084, 19.692], [7.899, 0.978, 23.428], [1.178, 0.977, 22.047], [0.065, 9.726, 22.331], [10.337, 6.245, 20.179], [9.136, 4.549, 19.656], [2.673, 2.728, 19.48], [5.312, 2.728, 22.329], [7.773, 6.117, 19.82], [9.405, 2.426, 15.685], [9.929, 2.735, 20.167], [1.176, 4.479, 22.051], [1.502, 6.226, 23.869], [3.945, 6.228, 23.805], [7.276, 4.472, 14.424], [6.75, 9.729, 23.856], [4.646, 4.043, 14.885], [4.957, 0.926, 18.064], [9.147, 4.484, 21.846], [3.898, 4.482, 21.848], [9.191, 6.227, 23.81], [7.539, 10.334, 16.71], [1.178, 7.972, 22.049], [6.512, 9.816, 18.358], [5.311, 9.729, 22.332], [6.259, 6.387, 18.452], [10.353, 9.73, 20.237], [6.427, 7.979, 22.039], [2.535, 9.897, 19.954], [6.713, 2.71, 16.214], [2.201, 0.461, 17.484], [3.002, 3.663, 14.154], [9.079, 0.709, 16.426], [2.673, 10.096, 14.618], [10.481, 2.194, 13.776], [1.815, 0.663, 15.772], [9.782, 3.662, 13.457], [0.0, 10.49, 15.289], [9.981, 9.512, 13.735], [10.019, 0.553, 18.027], [0.714, 6.18, 14.919], [5.185, 7.083, 14.439], [7.52, 7.977, 18.182], [9.678, 5.468, 15.315], [6.146, 1.892, 12.996], [1.612, 6.268, 16.416], [1.719, 2.364, 14.887], [5.074, 8.058, 18.171], [10.261, 8.055, 18.216], [6.194, 2.956, 14.417], [5.884, 5.567, 15.039]]}, "structure_after_r2SCAN": {"cell_angstrom": [10.5, 10.5, 29.0], "elements": "O O O O O Si Si O O O O O O O Si O O Si O O O Si Si Si Si O O Si O O O Si O Si O O O O O O O Si O O O Si O Si O O Si Si O O Si O Si O O Si Si O O O Si O Si O O Si O Si O O O O Hf Hf O Hf Hf O O O O O O O O Hf O O Hf Hf O Hf O Hf Hf O O O Hf O Hf Hf O Hf O Hf O O O O Hf O Hf Hf O Hf O Hf O Hf O O O O O O O O O O O O O O O Hf Hf Hf O O O O O Ga Ga O Mo Ga O O Ga O Mo O O O O O O O O Ga Ga", "tags": "00010000110000011110000101110100111110010010011010111110110100111001111021121221221111122221212221111121122211212212122211121112221211222121211211111111111111111111111", "positions_angstrom": [[8.595, 2.858, 5.131], [7.49, 2.323, 7.442], [4.572, 2.184, 7.726], [4.757, 6.364, 11.988], [8.938, 7.068, 8.383], [7.246, 3.088, 6.032], [4.482, 1.883, 6.137], [7.182, 4.684, 6.315], [7.894, 3.037, 11.434], [4.434, 10.487, 9.591], [0.291, 10.341, 7.796], [3.583, 8.041, 5.679], [9.866, 8.601, 6.09], [5.073, 6.066, 6.244], [10.054, 2.414, 5.734], [10.125, 4.822, 11.344], [2.163, 6.206, 11.566], [4.469, 1.622, 9.328], [3.07, 2.119, 10.082], [5.875, 2.416, 5.453], [7.478, 7.368, 6.281], [3.532, 6.531, 6.284], [8.811, 2.454, 8.364], [4.892, 7.688, 12.963], [6.568, 6.095, 6.818], [8.899, 3.8, 9.22], [1.987, 9.289, 10.166], [2.676, 2.002, 11.674], [2.935, 6.519, 7.804], [3.538, 5.121, 9.802], [10.207, 0.818, 5.396], [3.209, 9.513, 6.267], [3.405, 3.181, 12.472], [0.659, 8.936, 10.968], [1.008, 9.568, 12.483], [1.093, 2.085, 12.184], [8.966, 1.149, 9.256], [2.65, 5.409, 5.47], [6.499, 6.269, 8.439], [5.743, 2.132, 10.216], [4.184, 0.282, 5.892], [2.167, 3.931, 6.011], [0.936, 5.723, 9.35], [8.343, 9.506, 7.908], [10.048, 2.59, 7.344], [7.67, 6.84, 9.468], [3.184, 0.52, 12.148], [9.527, 10.202, 8.806], [7.854, 5.686, 10.591], [0.786, 3.398, 5.307], [3.634, 6.383, 10.835], [2.633, 9.814, 13.053], [9.931, 9.635, 10.239], [3.962, 7.781, 10.015], [0.677, 5.98, 10.919], [2.064, 4.099, 7.645], [3.439, 9.208, 9.43], [3.445, 8.449, 12.837], [1.741, 9.798, 5.672], [8.667, 4.291, 10.73], [8.673, 8.107, 7.114], [3.147, 9.31, 7.869], [0.07, 7.45, 11.156], [5.995, 8.725, 12.451], [7.354, 9.166, 11.677], [3.262, 2.797, 5.606], [2.335, 5.307, 8.716], [7.395, 8.21, 10.314], [7.238, 0.253, 11.294], [6.756, 1.812, 11.484], [8.59, 8.868, 12.684], [0.245, 10.005, 6.206], [3.832, 2.76, 23.748], [5.072, 2.708, 20.118], [9.96, 4.968, 17.826], [1.39, 2.759, 23.809], [8.959, 0.923, 19.72], [2.539, 4.509, 23.383], [9.039, 8.008, 21.794], [0.979, 9.714, 18.508], [-0.049, 6.258, 22.284], [9.08, 9.764, 23.744], [4.899, 6.356, 20.121], [2.155, 8.073, 18.271], [7.245, 1.363, 18.882], [4.971, 9.764, 20.095], [9.333, 0.945, 13.16], [9.079, 2.763, 23.747], [6.638, 2.761, 23.801], [2.538, 1.008, 23.382], [6.319, 1.011, 21.983], [6.779, 5.72, 16.571], [7.785, 4.51, 23.376], [3.657, 4.378, 19.719], [1.39, 9.757, 23.807], [-0.047, 2.76, 22.278], [9.042, 1.017, 21.791], [8.255, 4.172, 16.273], [3.616, 1.063, 19.62], [7.738, 9.703, 19.87], [1.67, 5.114, 13.945], [2.388, 5.869, 19.459], [2.538, 8.007, 23.384], [4.961, 4.523, 18.179], [0.855, 6.44, 18.357], [5.201, 6.261, 22.274], [6.315, 4.511, 21.984], [7.786, 8.01, 23.376], [0.255, 7.835, 14.263], [5.96, 2.676, 18.098], [3.791, 1.011, 21.797], [7.705, 3.835, 18.25], [6.639, 6.261, 23.8], [3.832, 9.763, 23.754], [8.749, 7.967, 19.644], [3.79, 8.015, 21.797], [3.669, 8.125, 19.637], [7.788, 1.011, 23.374], [1.067, 1.01, 21.993], [-0.046, 9.758, 22.278], [10.233, 6.271, 20.121], [9.05, 4.562, 19.592], [2.584, 2.753, 19.42], [5.201, 2.76, 22.275], [7.673, 6.123, 19.741], [9.311, 2.443, 15.625], [9.834, 2.758, 20.11], [1.065, 4.511, 21.997], [1.392, 6.258, 23.815], [3.834, 6.261, 23.751], [7.186, 4.481, 14.371], [6.64, 9.761, 23.802], [4.55, 4.086, 14.833], [4.852, 0.955, 18.002], [9.036, 4.516, 21.792], [3.788, 4.514, 21.794], [9.08, 6.26, 23.756], [7.429, 10.362, 16.648], [1.067, 8.005, 21.995], [6.41, 9.842, 18.298], [5.2, 9.761, 22.278], [6.152, 6.41, 18.4], [10.25, 9.765, 20.181], [6.317, 8.012, 21.985], [2.433, 9.94, 19.896], [6.608, 2.727, 16.16], [2.077, 0.499, 17.434], [2.901, 3.712, 14.105], [8.97, 0.73, 16.368], [2.593, 10.144, 14.593], [10.41, 2.211, 13.715], [1.704, 0.707, 15.723], [9.683, 3.666, 13.401], [-0.09, 10.522, 15.247], [9.913, 9.538, 13.695], [9.896, 0.568, 17.97], [0.603, 6.217, 14.873], [5.154, 7.139, 14.444], [7.406, 8.001, 18.135], [9.566, 5.506, 15.265], [6.084, 1.899, 12.957], [1.495, 6.319, 16.37], [1.623, 2.403, 14.83], [4.954, 8.079, 18.11], [10.147, 8.081, 18.164], [6.087, 2.975, 14.368], [5.814, 5.588, 15.001]]}, "run_times": ["melt and quench of 2 cells with the learned potential PET-MAD, 64 runs (167 atoms): 2,276 to 6,122 s each on 4 vCPUs (AMD EPYC, Intel Xeon).", "r²SCAN relaxation, 128 runs (167 atoms): 87 to 890 s each on 16 vCPUs (AMD EPYC, Intel Xeon).", "HSE06 single point, 4 runs (167 atoms): 673 to 1,024 s each on 16 vCPUs (AMD EPYC, Intel Xeon)."]}